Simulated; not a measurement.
{"formula": "Sr5Ge2N6", "space_group": "C2/c", "property": "point defect", "of": {"defect": "interstitial H"}, "method": {"name": "HSE06 supercell at one k-point, with the atoms held where r²SCAN left them after a search in PBEsol, and corrected for its size", "program": "VASP 6.6.1, with our DFT code for the band gap and the permittivities, and pydefect 0.10.1 for the correction", "known_error": "Hydrogen's levels were 0.09 eV from measured ones on average in eight semiconductors."}, "notes": ["Charges from +1 to −1 were calculated, in a supercell of 78 atoms whose images lie 10.4 Å apart. There, at one mean-value k-point, away from Γ, VASP relaxed eleven defect structures with PBEsol, and then, with r²SCAN, the best at each charge that the defect held. A relaxation stops, often at its first step in the second functional, once it is predicted to gain under 4 meV more in the first or 8 meV in the second, and that gain is counted. One that runs out of steps may have up to 50 meV left. The size correction (after Kumagai and Oba) uses a static permittivity of 17 to 37 by axis.", "Only its likeliest places were calculated, so a lower one may have been missed. Only the nearest neighbours are listed, so longer bonds may be left out.", "The remaining notes are on the crystal's structure and ground state.", "The gap in r²SCAN is typically 20 to 30% too narrow, by our tests."], "caution": "Some of these results are doubtful; see the notes after them.", "values": {"host_band_gap_eV": 2.51, "stable_charges": [1, -1], "transition_levels": [{"charges": "+1/-1", "above_valence_band_eV": 2.12, "below_conduction_band_eV": 0.39}]}, "structure": {"cell": {"a": 10.381, "b": 6.556, "c": 13.561, "beta": 100.17}, "sites": [["Sr", "4e", 0, 0.1215, 0.25], ["Sr", "8f", 0.0581, 0.2344, 0.9968], ["Sr", "8f", 0.1553, 0.4122, 0.7155], ["Ge", "8f", 0.223, 0.3746, 0.4239], ["N", "8f", 0.0564, 0.4613, 0.373], ["N", "8f", 0.1484, 0.0435, 0.6483], ["N", "8f", 0.2169, 0.0744, 0.4364]], "relaxed_in": "r²SCAN", "starting_structure": "a calculated one from the Materials Project"}, "ground_state": {"method": "r²SCAN", "program": "our DFT code", "energy_above_hull_meV_per_atom": 0, "magnetic_order": "none"}, "notes_on_the_results": {"notes": ["VASP then ran HSE06 on three of the defect's structures and on the perfect cell, with the atoms held. Those are the states that were stable in r²SCAN or might become so, and the hybrid hasn't tested any other charge. The valence-band top is the perfect cell's highest level, moved by r²SCAN's step from its k-point to the true top, and the gap of 2.5 eV is HSE06's by our DFT code.", "As the Fermi level rises through the gap, the defect's charge goes from +1 to −1. (+1/−1) lies 2.12 eV above the valence-band top and 0.39 eV below the conduction-band bottom. It takes more than one electron at once (negative U), and there the charge 0 lies 0.38 eV higher by a hydrogen-like estimate.", "Counting from the valence-band top, the study from r²SCAN's energies, in the same gap, has (+1/−1) at 2.06 eV.", "At a charge of +1, it has 1 N at 1.03 Å. At a charge of −1, it has 4 Sr at 2.18 to 2.34 Å and 1 N at 2.54 Å.", "HSE06 often makes so wide a gap too narrow, by a few tenths of an eV or, in the widest, by over 2 eV, so levels may lie further from one edge or both than is given, and one just inside the true gap may be missed."]}, "run_times": {"this_property": ["Our DFT code, r²SCAN single point (26 atoms, 24 k-points): 23 s on 4 vCPUs (AMD EPYC).", "Our DFT code, HSE06 single point with band energies (26 atoms, 30 k-points, bands at 3 k-points): 4.0 min on 16 vCPUs (AMD EPYC).", "Our DFT code, r²SCAN single point with band energies (26 atoms, 50 k-points, bands at 4 k-points): 26 s on 16 vCPUs (Intel Xeon).", "Our DFT code, r²SCAN DFPT Γ-point phonons, permittivity and Born charges with their ground state (26 atoms, 32 k-points, further k-points of its own for the field's response): 2.4 min on 16 vCPUs (AMD EPYC).", "Our DFT code, r²SCAN DFPT Γ-point phonons with their ground state (26 atoms, 147 k-points): 4.1 min on 16 vCPUs (AMD EPYC).", "pydefect, finite-size charge corrections, 16 runs: 2 to 5 s each on 4 vCPUs (AMD EPYC), summing to 48 s.", "Its runs, timed or not, include those on the perfect crystal, and the semilocal search for the defect's structures."]}}